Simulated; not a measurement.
{"formula": "BaThV2O8", "space_group": "P-3m1", "property": "orbital make-up of the electronic states", "method": {"name": "r²SCAN, with Löwdin's projections of the states", "program": "our DFT code", "known_error": "In our tests on 61 crystals, our DFT code and VASP agreed within 0.05 eV on a centre and 1 point on a share nine times in ten, but another choice of orbitals often changes a share by 10 to 60% of itself, and typically moves a centre by 0.1 eV, or by 0.3 for an early metal's d and 0.7 for a metal's p."}, "notes": ["Our DFT code projects the states on free atoms' orbitals, made orthogonal by Löwdin's method, and our own script averages over energy, so counts and shares are approximate.", "A shell's centre is the mean energy of the middle 80% of its filled states, over all its element's atoms, and its marks are the means around their 10% and 90% points. Its count includes its share of the bonds, so a formally empty shell has one too.", "What a shell has below the lowest energy that is counted, as in the 2s bands of N, O and F, is left out, so its count can be short.", "Energies are from the valence-band top, and states are counted down to −12 eV, or −17 for Ba 5p. A shell may have gaps between its marks, so its centre is a mean and needn't be a level. Weight in a distant band can pull a mark far out, and the centre too.", "The shares of the highest filled and the lowest empty state are means over any states that are degenerate with them. Those within 0.3 eV can differ, since a flatter band nearby can outweigh that state.", "In reality the 5f states of Th are much changed by spin–orbit coupling and by correlation, which are left out, so their figures are only a rough guide.", "The rest of the states lies in shells that aren't named, such as most elements' outer s, or in no orbital, as between the atoms. Most metals' empty p shells aren't projected on, so their neighbours' counts and shares take in part of that weight.", "The empty d shell of Ba is projected on for the shares, and not for the counts.", "The d shells of Ba and Th are wide enough to take in part of the neighbours' states, so their weight in the filled states can be too high.", "The f shell of Th is empty in the free atom, so its count is mixed in from other states, and its weight in the filled states depends much on the projection.", "r²SCAN puts the empty f levels of Th too low, so their share of the lowest empty states can be too high.", "These states are calculated without spin–orbit coupling, which would split Ba 5p, Th 5f and Th 6d.", "The remaining notes are on the crystal's structure and ground state.", "In our tests on thirteen oxides of pentavalent V, the gap in r²SCAN was from 13% narrower than the measured one to 30% wider, and more often wider."], "caution": "The crystal's structure or ground state is in some doubt; see the notes after the results.", "structure": {"cell": {"a": 5.767, "c": 7.666}, "sites": [["Ba", "1a", 0, 0, 0], ["Th", "1b", 0, 0, 0.5], ["V", "2d", "1/3", "2/3", 0.2241], ["O", "2d", "1/3", "2/3", 0.0104], ["O", "6i", 0.1692, 0.8308, 0.2973]], "relaxed_in": "r²SCAN", "starting_structure": "a calculated one from the Alexandria database"}, "values": {"filled_shells": {"Ba 5p": {"electrons_per_atom": 5.9, "centre_eV": -10.18, "lower_mark_eV": -10.2, "upper_mark_eV": -9.9}, "Th 6d": {"electrons_per_atom": 1.3, "centre_eV": -2.68, "lower_mark_eV": -3.6, "upper_mark_eV": -0.9}, "Th 5f": {"electrons_per_atom": 0.7, "centre_eV": -1.65, "lower_mark_eV": -2.7, "upper_mark_eV": -0.5}, "V 3d": {"electrons_per_atom": 2.9, "centre_eV": -2.66, "lower_mark_eV": -3.5, "upper_mark_eV": -1.8}, "O 2p": {"electrons_per_atom": 4.8, "centre_eV": -1.63, "lower_mark_eV": -3.2, "upper_mark_eV": -0.3}}, "shares_within_0.3_eV_of_the_valence_band_top_percent": {"O 2p": 96, "V 3d": 1, "Th 5f": 1, "Ba 5d": 1, "the rest": 2}, "shares_within_0.3_eV_of_the_conduction_band_bottom_percent": {"V 3d": 66, "O 2p": 19, "Th 6d": 6, "Th 5f": 4, "Ba 5d": 1, "the rest": 3}, "shares_of_the_highest_filled_state_percent": {"O 2p": 99, "the rest": 1}, "shares_of_the_lowest_empty_state_percent": {"V 3d": 69, "O 2p": 14, "Th 6d": 13, "Ba 5d": 2, "the rest": 1}}, "ground_state": {"method": "r²SCAN", "program": "our DFT code", "energy_above_hull_meV_per_atom": 56, "magnetic_order": "none"}, "notes_on_the_results": {"notes": ["The highest energy at which Ba 5p holds most of the states is −10.12 eV, and the next band begins 6.40 eV above that.", "The remaining notes are on the crystal's structure and ground state.", "The crystal lies 56 meV per atom above another structure of this formula, one built by analogy with a form of BaThP₂O₈, in space group C2/c."]}, "run_times": {"this_property": ["Our DFT code, r²SCAN single point with density of states, 2 runs (12 atoms, 100 k-points, 968-point k-mesh for the density of states): 7 to 11 s each on 16 vCPUs (AMD EPYC).", "Of these, the runs added for the analysis of the shells (methods run: r²SCAN) used 1.9 vCPU-minutes.", "Of these, the runs added for the analysis of the band edges (methods run: r²SCAN) used 2.9 vCPU-minutes.", "A calculation may also rest on runs that weren't added for it."]}}